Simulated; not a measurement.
{"formula": "V3Cr2Au", "space_group": "P4/mmm", "property": "optical response and colour of a metal", "method": {"name": "r²SCAN", "program": "dft", "known_error": "In our tests on 21 metals, its reflectance near 633 nm missed the measured one by 4 percentage points in the median, but by 19 to 28 in copper, TiN and AuAl₂, and in an earlier test by 38 in VN."}, "notes": ["The spectrum is that of independent particles, without local fields or spin–orbit coupling. The free electrons' damping isn't calculated, but taken as 0.1 eV. The transitions between bands are smeared by 0.1 eV, and their lifetimes, which would smooth peaks and dips, are left out.", "A reflectance is a flat surface's at normal incidence, and the colour is that of its mirror reflection in daylight. They and ε are means over polarisations. The film is free-standing and has that mean ε, and the sunlight is AM1.5G. The sphere is far smaller than the wavelength, and a value for a range is a mean over photon energy. The dip is the lowest clear local minimum from 390 to 750 nm, and its place is only rough.", "These are the figures of the magnetic order that is given, and can change much with that order. The plasma energy and colour can be far off if the moments are false.", "The lowest plasmon is taken as the first energy at which ε₁ rises through zero with an ε₂ under 2, or under 5 if that zero is sharp. The strongest peak of energy loss can lie far higher. Over 8 eV ε₁ often grazes zero, so the plasmon can be many eV wide, and another zero could have counted. Its energy hasn't been tested against measurement.", "The remaining notes are on the crystal's structure and ground state.", "r²SCAN puts the magnetic metals Cr, Fe and Co too low in energy beside many of their compounds, so one that has been made can seem unstable, most of all where that element is among its competing phases.", "r²SCAN can give a metal moments that are too large, or that the real one lacks, and can choose the wrong order.", "r²SCAN's large moments on V made several metals' volumes over 5% too large in our tests."], "values": {"unscreened_plasma_energy_of_free_electrons_eV": 3.48, "least_unscreened_plasma_energy_over_polarisations_eV": 3.08, "polarisation_of_plasmon_and_onset": "across c", "lowest_plasmon_eV": 12.93, "interband_onset_eV": null, "reflectance_percent": {"450 nm": 59, "550 nm": 55, "633 nm": 54, "650 nm": 55}, "permittivity_at_633_nm": {"ε1": 9.1, "ε2": 26}, "dip_in_reflectance": {"wavelength_nm": 600, "reflectance_percent": 54}, "interband_ε2": {"0.5 eV": 54, "0.75 eV": 38, "1 eV": 37, "1.25 eV": 32, "1.5 eV": 31, "2 eV": 26, "3 eV": 25, "5 eV": 8.9}, "colour_CIELAB": {"L*": 79, "a*": 0, "b*": -3, "C*": 3}, "sunlight_absorbed_by_an_opaque_piece_percent": 42, "daylight_through_a_10_nm_film_percent": 15, "width_of_hyperbolic_range_eV": 0.0, "absorption_of_a_small_sphere_in_water_um2_per_um3": {"400 to 700 nm": 8.9, "700 to 1350 nm": 4.0}, "mean_interband_ε2_from_800_to_2500_nm": 36}, "structure": {"cell": {"a": 3.039, "c": 9.038}, "sites": [["V", "1a", 0, 0, 0], ["V", "2g", 0, 0, 0.3088], ["Cr", "2h", 0.5, 0.5, 0.1612], ["Au", "1d", 0.5, 0.5, 0.5]], "relaxed_in": "r²SCAN", "starting_structure": "a calculated one from the Alexandria database"}, "ground_state": {"method": "r²SCAN", "program": "dft", "energy_above_hull_meV_per_atom": 86, "magnetic_order": "ferrimagnetic"}, "notes_on_the_results": {"notes": ["The free electrons' plasma energy is 3.48 eV (3.7 across c and 3.1 along c). The plasmon is given for light polarised across c, where the crystal conducts best. That polarisation's ε₁ first rises through zero at 1.06 eV, but with an ε₂ of 28 that is too damped to count as a plasmon. The lowest zero that is sharp, or has little loss, is the plasmon at 12.93 eV.", "For light polarised across c, the ε₂ of the transitions between bands is already over 1 at 0.3 eV, the lowest energy that is looked at, so no onset is given. A clear window, in which it stays under 1 just above the plasmon, is looked for only where the plasmon lies under 5 eV.", "At 633 nm, depending on the polarisation, it reflects 56% across c and 51% along c, a contrast of 5 points.", "The absorption of a small sphere of it in water has no strong, clear peak between 0.5 and 5 eV, but rises to 54 μm² per μm³ by 5 eV. The sphere's plasmon needs ε₁ near −3.5 and a small ε₂.", "From 2.74 eV to 3.28 eV, ε₁ is negative for one polarisation and positive for another, and that is the widest of several such stretches. But to count as hyperbolic it has to be larger in size than ε₂ in both, and no such range is 0.05 eV wide. Within that stretch it comes nearest at 2.96 eV, where ε is −3.1 + 26i across c and 2.6 + 24i along c."]}, "run_times": {"this_property": ["r²SCAN single point with independent-particle optics (6 atoms, 1,024 k-points, 97 bands, k·p interpolation between the k-points, spin-polarised): 2.0 min on 4 vCPUs (Intel Xeon)."]}}